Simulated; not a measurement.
{"formula": "EuFeOSe", "space_group": "Cmc2_1", "property": "band gap", "method": {"name": "HSE06, without phonons or spin–orbit coupling", "program": "our DFT code", "known_error": "In our tests on three rock-salt chalcogenides of divalent europium, HSE06's gap was 1 to 1.5 eV narrower than the measured one, and we have no test on its other compounds."}, "notes": ["Whether the gap is direct is judged in the zone of the magnetic cell, which is twice as large as the crystal's primitive cell and folds its bands.", "With divalent europium this gap depends on the code: VASP's is usually about 0.3 eV narrower than our DFT code's.", "HSE06 can hold up moments and open a false gap in a compound that is really a metal, as many with one d electron or a mixed valence are.", "HSE06 with spin–orbit coupling isn't set up here for magnets.", "The remaining notes are on the crystal's structure and ground state.", "r²SCAN can make the volume of a compound of divalent Eu 5% too small.", "r²SCAN puts europium's filled 4f states too high, so the real gap may be much wider than r²SCAN's.", "r²SCAN can choose the wrong magnetic order, or give one to a crystal that really has none.", "r²SCAN puts the magnetic metals Cr, Fe and Co too low in energy beside many of their compounds, so this crystal's energy above the hull may be too high."], "caution": "The crystal's structure or ground state is in some doubt; see the notes after the results.", "values": {"band_gap_eV": 1.74, "gap_type": "indirect", "least_direct_gap_eV": 1.78, "band_gap_with_spin_orbit_eV": null}, "structure": {"cell": {"a": 4.06, "b": 13.056, "c": 6.047}, "sites": [["Eu", "4a", 0, 0.1616, 0], ["Fe", "4a", 0, 0.4489, 0.1239], ["O", "4a", 0, 0.4334, 0.4377], ["Se", "4a", 0, 0.1554, 0.4996]], "relaxed_in": "r²SCAN", "starting_structure": "a calculated one from the Open Quantum Materials Database"}, "ground_state": {"method": "r²SCAN", "program": "our DFT code", "energy_above_hull_meV_per_atom": 58, "band_gap_eV": 0.28, "magnetic_order": "antiferromagnetic"}, "notes_on_the_results": {"notes": ["The remaining notes are on the crystal's structure and ground state.", "Another structure of this formula, one built by analogy with a form of EuCuOSe, in space group P4/nmm, lies 7 meV per atom below the crystal."]}, "run_times": {"this_property": ["Our DFT code, HSE06 single point with band energies (16 atoms, 30 k-points, bands at 8 k-points, spin-polarised): 1.9 min on 16 vCPUs (Intel Xeon)."]}}